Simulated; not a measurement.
{"formula": "Fe6GaGe", "space_group": "P-6m2", "property": "magnetic moments under pressure", "method": {"name": "r²SCAN, from cells of slightly less and more volume with the shape and atoms relaxed, at 0 K", "program": "dft", "known_error": "In our tests of r²SCAN on three strongly magnetic metals, the net moment's fall with pressure was within 12% of the measured one in two of them, but three times too small in YFe₂, and in 29 crystals whose d ln m/d ln V was 1 or more, another meta-GGA found no magnetic order in half, and typically differed by a factor of two in the rest."}, "notes": ["The remaining notes are on the crystal's structure and ground state.", "r²SCAN puts the magnetic metals Cr, Fe and Co too low in energy beside many of their compounds, so one that has been made can seem unstable, most of all where that element is among its competing phases.", "r²SCAN can give a metal moments that are too large, or that the real one lacks, and can choose the wrong order."], "caution": "Some of these results are doubtful; see the notes after them.", "structure": {"cell": {"a": 5.164, "c": 4.22}, "sites": [["Fe", "3j", 0.5062, 0.4938, 0], ["Fe", "3k", 0.8269, 0.1731, 0.5], ["Ga", "1a", 0, 0, 0], ["Ge", "1d", "1/3", "2/3", 0.5]], "relaxed_in": "r²SCAN", "starting_structure": "a calculated one from the Alexandria database"}, "values": {"log_moment_slope_with_log_volume": 0.84, "hydrostatic_bulk_modulus_GPa": 140}, "ground_state": {"method": "r²SCAN", "program": "dft", "energy_above_hull_meV_per_atom": 37, "magnetic_order": "ferromagnetic"}, "notes_on_the_results": {"notes": ["With 2% less and more volume (steps of 0.02 in ln V), and the shape and atoms relaxed, in the same magnetic order, the pressure changes by +2.83 and −2.75 GPa, which is a bulk modulus of 140 GPa. Each 1% of volume changes a by 0.35% and c by 0.30%.", "The integral of the spin density's size, which is 2.13 μB per atom, changes by −1.84% when squeezed and by +1.54% when stretched, so d ln m/d ln V is 0.84. The net moment changes by −0.289 and +0.227 μB per formula unit.", "Its elastic constants didn't settle whether the structure is mechanically stable, and these results are for it with its symmetry kept.", "The remaining notes are on the crystal's structure and ground state.", "The crystal lies 37 meV per atom above another structure of this formula, one built by analogy with a form of Ni₆AlGe, in space group P4/mmm."]}, "run_times": {"this_property": ["r²SCAN relaxation in a fixed cell, 5 runs (8 atoms, 1,200 k-points, spin-polarised): from 20 s (1 step) to 25 s (3 steps) on 16 vCPUs (AMD EPYC), summing to 1.9 min."]}}